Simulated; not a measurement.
{"formula": "Au12Ge", "space_group": "Im-3", "property": "optical response and colour of a metal", "method": {"name": "r²SCAN", "program": "dft", "known_error": "In our tests on 21 metals, its reflectance near 633 nm missed the measured one by 4 percentage points in the median, but by 19 to 28 in copper, TiN and AuAl₂, and in an earlier test by 38 in VN."}, "notes": ["The spectrum is that of independent particles, without local fields or spin–orbit coupling. The free electrons' damping isn't calculated, but taken as 0.1 eV. The transitions between bands are smeared by 0.1 eV, and their lifetimes, which would smooth peaks and dips, are left out.", "A reflectance is a flat surface's at normal incidence, and the colour is that of its mirror reflection in daylight. They and ε are means over polarisations. The film is free-standing and has that mean ε, and the sunlight is AM1.5G. The sphere is far smaller than the wavelength, and a value for a range is a mean over photon energy.", "r²SCAN puts the filled d bands of Au too high, so any transitions from them begin too low, in a true metal by some tenths of an eV.", "The lowest plasmon is taken as the first energy at which ε₁ rises through zero with an ε₂ under 2, or under 5 if that zero is sharp."], "values": {"unscreened_plasma_energy_of_free_electrons_eV": 5.17, "lowest_plasmon_eV": null, "interband_onset_eV": null, "reflectance_percent": {"450 nm": 59, "550 nm": 64, "633 nm": 66, "650 nm": 67}, "permittivity_at_633_nm": {"ε1": -10, "ε2": 15}, "interband_ε2": {"0.5 eV": 124, "0.75 eV": 69, "1 eV": 53, "1.25 eV": 26, "1.5 eV": 17, "2 eV": 15, "3 eV": 8.5, "5 eV": 5.6}, "plasmonic_quality_−ε1/ε2_at_633_nm": 0.67, "colour_CIELAB": {"L*": 84, "a*": -1, "b*": 4, "C*": 4}, "sunlight_absorbed_by_an_opaque_piece_percent": 28, "daylight_through_a_10_nm_film_percent": 28, "absorption_of_a_small_sphere_in_water_um2_per_um3": {"400 to 700 nm": 21, "700 to 1350 nm": 3.3}, "mean_interband_ε2_from_800_to_2500_nm": 51}, "structure": {"cell": {"a": 7.749}, "sites": [["Au", "24g", 0, 0.1839, 0.3134], ["Ge", "2a", 0, 0, 0]], "relaxed_in": "r²SCAN", "starting_structure": "a calculated one from the Alexandria database"}, "ground_state": {"method": "r²SCAN", "program": "dft", "energy_above_hull_meV_per_atom": 81, "magnetic_order": "none"}, "notes_on_the_results": {"notes": ["The mean ε₁ first rises through zero at 5.54 eV, but with an ε₂ of 5.1 that is too damped to count as a plasmon. The mean ε has no plasmon up to 23 eV.", "The mean ε₂ of the transitions between bands is already over 1 at 0.3 eV, the lowest energy that is looked at, so no onset is given.", "The absorption of a small sphere of it in water has no strong, clear peak between 0.5 and 5 eV, but rises to 74 μm² per μm³ by 5 eV. The sphere's plasmon needs ε₁ near −3.5 and a small ε₂."]}, "run_times": {"this_property": ["r²SCAN single point with independent-particle optics (13 atoms, 256 k-points, 195 bands, k·p interpolation between the k-points): 2.8 min on 4 vCPUs (Intel Xeon)."]}}